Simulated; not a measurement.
{"formula": "TlVW2O8", "space_group": "P-3m1", "property": "orbital make-up of the electronic states", "method": {"name": "r²SCAN+U (U = 1 eV on V and 3 eV on W), with Löwdin's projections of the states", "program": "our DFT code", "known_error": "In our tests on eleven compounds of Cr to Ni, VASP's U, which acts on other orbitals than our DFT code's, gave the d states 1 to 9 points more of the valence edge, in one made the lowest empty state another band's, and moved the d states' centre up by up to 0.4 eV and the anion's p down by up to 0.6 in the five where those were compared, while another choice of orbitals often changes a share by 10 to 60% of itself."}, "notes": ["Our DFT code projects the states on free atoms' orbitals, made orthogonal by Löwdin's method, and our own script averages over energy, so counts and shares are approximate.", "A shell's centre is the mean energy of the middle 80% of its filled states, over all its element's atoms, and its marks are the means around their 10% and 90% points. Its count includes its share of the bonds, so a formally empty shell has one too.", "What a shell has below the lowest energy that is counted, as in the 2s bands of N, O and F, is left out, so its count can be short.", "Energies are from the valence-band top, and states are counted down to −12 eV, or −17 for Tl 6s. A shell may have gaps between its marks, so its centre is a mean and needn't be a level. Weight in a distant band can pull a mark far out, and the centre too.", "The U lowers the filled states of the shell that it acts on and raises the empty ones, so these figures depend on its size.", "The shares of the highest filled and the lowest empty state are means over any states that are degenerate with them. Those within 0.3 eV can differ, since a flatter band nearby can outweigh that state.", "The rest of the states lies in shells that aren't named, such as most elements' outer s, or in no orbital, as between the atoms. Most metals' empty p shells aren't projected on, so their neighbours' counts and shares take in part of that weight.", "These states are calculated without spin–orbit coupling, which would split Tl 6p and W 5d.", "The remaining notes are on the crystal's structure and ground state.", "In our tests on oxides, the gap in r²SCAN with a U missed measured ones by 0.5 eV on average, and was about as often too wide as too narrow.", "r²SCAN+U can choose the wrong magnetic order, or give one to a crystal that really has none."], "caution": "The crystal's structure or ground state is in some doubt; see the notes after the results.", "structure": {"cell": {"a": 5.724, "c": 7.368}, "sites": [["Tl", "1a", 0, 0, 0], ["V", "1b", 0, 0, 0.5], ["W", "2d", "1/3", "2/3", 0.2636], ["O", "2d", "1/3", "2/3", 0.0272], ["O", "6i", 0.1622, 0.8378, 0.3408]], "relaxed_in": "r²SCAN+U (U = 1 eV on V and 3 eV on W)", "starting_structure": "a calculated one from the Open Quantum Materials Database"}, "values": {"filled_shells": {"Tl 6s": {"electrons_per_atom": 1.9, "centre_eV": -3.59, "lower_mark_eV": -6.3, "upper_mark_eV": -2.1}, "Tl 6p": {"electrons_per_atom": 0.4, "centre_eV": -4.35, "lower_mark_eV": -6.0, "upper_mark_eV": -2.6}, "V 3d": {"electrons_per_atom": 3.0, "centre_eV": -2.43, "lower_mark_eV": -6.1, "upper_mark_eV": -0.1}, "W 5d": {"electrons_per_atom": 3.1, "centre_eV": -5.34, "lower_mark_eV": -6.3, "upper_mark_eV": -3.7}, "O 2p": {"electrons_per_atom": 4.8, "centre_eV": -3.92, "lower_mark_eV": -6.1, "upper_mark_eV": -2.2}}, "shares_within_0.3_eV_of_the_valence_band_top_percent": {"V 3d": 73, "O 2p": 20, "W 5d": 5, "the rest": 2}, "shares_within_0.3_eV_of_the_conduction_band_bottom_percent": {"V 3d": 80, "O 2p": 11, "W 5d": 7, "the rest": 1}, "shares_of_the_highest_filled_state_percent": {"V 3d": 72, "O 2p": 23, "W 5d": 3, "the rest": 2}, "shares_of_the_lowest_empty_state_percent": {"V 3d": 79, "O 2p": 11, "W 5d": 8, "Tl 6p": 1, "the rest": 1}}, "ground_state": {"method": "r²SCAN+U", "program": "our DFT code", "energy_above_hull_meV_per_atom": 42, "magnetic_order": "antiferromagnetic"}, "notes_on_the_results": {"notes": ["The remaining notes are on the crystal's structure and ground state.", "The electrons with a U may settle in several states, and this is the lowest that a search found in this cell."]}, "run_times": {"this_property": ["Our DFT code, r²SCAN+U single point with density of states (24 atoms, 5×5×5 k-mesh, 11×11×11 k-mesh for the density of states, spin-polarised): 3.6 min on 16 vCPUs (Intel Xeon)."]}}